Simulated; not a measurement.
{"formula": "Zn2P2Se6", "space_group": "C2/m", "property": "orbital make-up of the electronic states", "method": {"name": "r²SCAN+rVV10, with Löwdin's projections of the states", "program": "our DFT code", "known_error": "In our tests on 61 crystals, our DFT code and VASP agreed within 0.05 eV on a centre and 1 point on a share nine times in ten, but another choice of orbitals often changes a share by 10 to 60% of itself, and typically moves a centre by 0.1 eV, or by 0.3 for an early metal's d and 0.7 for a metal's p."}, "notes": ["Our DFT code projects the states on free atoms' orbitals, made orthogonal by Löwdin's method, and our own script averages over energy, so counts and shares are approximate.", "A shell's centre is the mean energy of the middle 80% of its filled states, over all its element's atoms, and its marks are the means around their 10% and 90% points. Its count includes its share of the bonds, so a formally empty shell has one too.", "In our tests against measurement (in arXiv:1505.05245 and arXiv:2007.11150), r²SCAN put the d states of Zn and Cd 1.6 to 3.2 eV too high.", "Energies are from the valence-band top, and states are counted down to −17 eV. A shell may have gaps between its marks, so its centre is a mean and needn't be a level. Weight in a distant band can pull a mark far out, and the centre too.", "The shares of the highest filled and the lowest empty state are means over any states that are degenerate with them. Those within 0.3 eV can differ, since a flatter band nearby can outweigh that state.", "These states are calculated without spin–orbit coupling, which would split Se 4p.", "The remaining notes are on the crystal's structure and ground state.", "The gap in r²SCAN+rVV10 is typically 20 to 30% too narrow, by our tests."], "caution": "Some of these results are doubtful; see the notes after them.", "values": {"filled_shells": {"Zn 3d": {"electrons_per_atom": 10.0, "centre_eV": -6.66, "lower_mark_eV": -6.8, "upper_mark_eV": -6.3}, "P 3p": {"electrons_per_atom": 3.0, "centre_eV": null, "lower_mark_eV": null, "upper_mark_eV": -2.7}, "Se 4p": {"electrons_per_atom": 4.6, "centre_eV": -2.75, "lower_mark_eV": -6.4, "upper_mark_eV": -0.7}}, "shares_within_0.3_eV_of_the_valence_band_top_percent": {"Se 4p": 96, "Zn 3d": 3, "the rest": 1}, "shares_within_0.3_eV_of_the_conduction_band_bottom_percent": {"Se 4p": 39, "P 3p": 7, "the rest": 53}, "shares_of_the_highest_filled_state_percent": {"Se 4p": 97, "Zn 3d": 3, "the rest": 1}, "shares_of_the_lowest_empty_state_percent": {"Se 4p": 23, "P 3p": 9, "the rest": 69}}, "structure": {"cell": {"a": 6.274, "b": 10.868, "c": 7.045, "beta": 106.91}, "sites": [["Zn", "4g", 0, 0.1673, 0], ["P", "4i", 0.4461, 0, 0.8353], ["Se", "4i", 0.2428, 0, 0.2477], ["Se", "8j", 0.25, 0.3311, 0.2487]], "relaxed_in": "r²SCAN+rVV10", "starting_structure": "a calculated one, made by putting other elements into a structure from the Materials Project or the Crystallography Open Database and relaxing it with the learned potential PET-OMat"}, "ground_state": {"method": "r²SCAN+rVV10", "program": "our DFT code", "energy_above_hull_meV_per_atom": 0, "magnetic_order": "none"}, "notes_on_the_results": {"notes": ["Part of P 3p lies far down, among the s bands, which pull its lower mark down to −13.5 eV, and can pull its centre too, which comes out at −6.78 eV, so neither is given as a value.", "The rest of the states lies in shells that aren't named, such as most elements' outer s, or in no orbital, as between the atoms. At the conduction-band bottom it is so large that the named shells are a poor description. Most metals' empty p shells aren't projected on, so their neighbours' counts and shares take in part of that weight."]}, "run_times": {"this_property": ["Our DFT code, r²SCAN+rVV10 single point with density of states (10 atoms, 100 k-points, 1,089-point k-mesh for the density of states): 29 s on 16 vCPUs (AMD EPYC)."]}}